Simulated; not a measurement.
{"formula": "RhAl", "space_group": "Pm-3m", "property": "relaxed structure and ground state", "method": {"name": "AM05", "program": "VASP 6.6.1", "in_general": "The crystal is relaxed with density functional theory in VASP, a plane-wave PAW code, using AM05, a GGA functional, with spin. DFT starts from a learned potential's guess (PET-MAD or PET-OMat) where that lies near the starting structure, and from the starting structure too where the guess goes far. A few collinear magnetic orders are tried wherever a moment survives, and the relaxation keeps the starting symmetry unless such an order lowers it. All this is at 0 K, for perfectly ordered crystals, without zero-point energy, spin–orbit coupling, a Hubbard U or long-range dispersion forces. VASP gives the energies, forces and stresses, and our own optimiser moves the atoms and the cell, with the stress corrected for the finite cutoff."}, "structure": {"cell": {"a": 2.97}, "sites": [["Rh", "1a", 0, 0, 0], ["Al", "1b", 0.5, 0.5, 0.5]], "relaxed_in": "AM05", "starting_structure": "a calculated one from the Materials Project", "before_relaxation": {"space_group": "Pm-3m", "cell": {"a": 2.977}, "sites": [["Rh", "1a", 0, 0, 0], ["Al", "1b", 0.5, 0.5, 0.5]]}}, "values": {"volume_Å3_per_atom": 13.1, "density_g_per_cm3": 8.23, "formation_energy_eV_per_atom": -1.085, "band_gap_eV": 0.0, "magnetic_order": "none"}, "notes_on_the_results": {"notes": ["Relaxed RhAl: space group Pm-3m, 2 atoms in the primitive cell, 13.10 Å³ per atom, 8.23 g/cm³", "Neighbours: Rh has 8 Al at 2.57 Å and 6 Rh at 2.97 Å. Al has 8 Rh at 2.57 Å and 6 Al at 2.97 Å.", "Formation energy: −1.085 eV per atom, from fcc Rh (space group Fm-3m) and fcc Al (space group Fm-3m).", "Magnetism: no moments. No lower state came from starting with parallel spins.", "Band gap (AM05): none, so it is a metal. The density of states at the Fermi level, averaged over about 0.1 eV, is 0.23 per eV per atom."]}, "run_times": {"this_calculation": ["VASP, AM05 single point, 3 runs (2 atoms, light settings): from 10 s (1,458 k-points) to 14 s (1,458 k-points, spin-polarised) on 16 vCPUs (AMD EPYC), summing to 37 s.", "The learned potential PET-OMat, finite-difference Hessian to precondition DFT's relaxation, 2 runs (2 atoms): 8 to 9 s each on 4 vCPUs.", "VASP, AM05 relaxation, 2 runs (2 atoms, 3 steps): 28 s (4,394 k-points) and 35 s (2,048 k-points) on 16 vCPUs.", "VASP, AM05 single point with band energies (2 atoms, 13×13×13 k-mesh, bands at 146 k-points): 20 s on 16 vCPUs (AMD EPYC).", "Together these used 33 vCPU-minutes."]}}